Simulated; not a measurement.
{"formula": "Sr8NiZn2", "space_group": "C2/m", "property": "plasma frequency and Fermi velocity", "method": {"name": "r²SCAN+rVV10", "program": "The DFT code and BoltzTraP2 26.3.1", "known_error": "In our tests on 28 metals, its plasma frequencies missed the measured ones by 13% in the median and were mostly too high, most of all in the magnets Fe and FeSn, at 1.7 and 2.6 times the measured."}, "notes": ["BoltzTraP2 interpolated the bands from 2548 irreducible k-points. The sums over the Fermi surface are at 300 K, without spin–orbit coupling. The plasma frequency is Drude's, unscreened. All electrons are taken to have one mean free path λ, which isn't calculated. Correlations that make electrons heavier are left out.", "These are the figures of the magnetic order that is given, and can change much with that order.", "The remaining notes are on the crystal's structure and ground state.", "r²SCAN+rVV10 can give a metal moments that are too large, or that the real one lacks, and can choose the wrong order."], "caution": "The crystal's structure or ground state is in some doubt; see the notes after the results.", "values": {"plasma_frequency_eV": 1.89, "rms_fermi_velocity_1e5_m_per_s": 2.68, "resistivity_times_mean_free_path_1e-16_ohm_m2": 39.6, "lowest_plasma_frequency_eV": 1.76, "highest_plasma_frequency_eV": 2.08, "resistivity_times_mean_free_path_along_best_axis_1e-16_ohm_m2": 34.1, "resistivity_times_mean_free_path_along_worst_axis_1e-16_ohm_m2": 44.8, "spin_polarisation_of_current_percent": -29}, "structure": {"cell": {"a": 14.694, "b": 8.009, "c": 8.064, "beta": 91.31}, "sites": [["Sr", "4i", 0.1967, 0, 0.1135], ["Sr", "4i", 0.2953, 0, 0.6084], ["Sr", "8j", 0.0424, 0.2488, 0.7575], ["Ni", "2a", 0, 0, 0], ["Zn", "4i", 0.0877, 0, 0.4567]], "relaxed_in": "r²SCAN+rVV10", "starting_structure": "a calculated one from the Alexandria database"}, "ground_state": {"method": "r²SCAN+rVV10", "program": "dft", "energy_above_hull_meV_per_atom": 101, "magnetic_order": "ferromagnetic", "kind_of_order_is_decided_in_this_method": false}, "notes_on_the_results": {"notes": ["The plasma frequency is 2.08 eV at 21° from [10−1], 1.83 at 12° from [101] and 1.76 along b, with a root mean square of 1.89.", "The resistivity times λ is 34.1 × 10⁻¹⁶ Ω m² at 20° from [10−1], 41.5 at 13° from [101] and 44.8 along b, with a harmonic mean of 39.6.", "The mean plasma frequency is 1.13 eV for the majority spin and 1.52 eV for the minority spin, which add in squares. In these sums the two spins have 0.33 and 0.49 states per eV and atom, with root-mean-square velocities of 2.53 and 2.77 × 10⁵ m/s. With one relaxation time, the current's spin polarisation is 29%, in favour of the minority spin.", "The remaining notes are on the crystal's structure and ground state.", "The magnetic order is undecided, since no order with opposed spins was tried."]}, "run_times": {"this_property": ["r²SCAN+rVV10 single point with band energies, 11 runs (11 atoms, 200 k-points, spin-polarised): from 1.7 min (bands at 849 k-points) to 4.4 min (bands at 320 k-points) on 16 vCPUs, summing to 25 min.", "BoltzTraP2, band interpolation and Boltzmann transport, 5 runs (11 atoms): from 3 s (15 bands, 53 irreducible k-points) to 30 s (16 bands, 2,548 irreducible k-points) on 4 vCPUs (Intel Xeon), summing to 45 s.", "Together these used 6.8 vCPU-hours."]}}